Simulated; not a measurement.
{"formula": "V", "space_group": "Im-3m", "property": "Bader charges", "method": {"name": "r²SCAN, with Bader's analysis of the density", "program": "our DFT code", "known_error": "In our tests on over 100 crystals, our DFT code's and VASP's mean charges of an element differed by 0.01 e in the median, and by about 0.3 e at most, in perchlorates, where our DFT code's match a calculation with all the electrons."}, "notes": ["A Bader charge is not an oxidation state: in a salt it's usually smaller, and in an alloy it also counts how the atoms share the space.", "Our own script averages the atoms' charges, and gives any maximum of the density on a bond between two like atoms of a non-metal or metalloid to those atoms.", "Electrons between the atoms, as in an electride, count as an atom's unless the density has a maximum there."], "structure": {"cell": {"a": 2.982}, "sites": [["V", "2a", 0, 0, 0]], "relaxed_in": "r²SCAN", "starting_structure": "a measured one from the Crystallography Open Database"}, "values": {"mean_charges_e": {"V": 0.0}, "mean_basin_volumes_Å3": {"V": 13.3}}, "ground_state": {"method": "r²SCAN", "program": "our DFT code", "energy_above_hull_meV_per_atom": 0, "magnetic_order": "none"}, "run_times": {"this_property": ["Our DFT code, r²SCAN single point with Bader charges (1 atom, 26×26×26 k-mesh): 3 s on 4 vCPUs (AMD EPYC)."]}}